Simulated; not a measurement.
{"formula": "BaRhIrZn", "space_group": "R3m", "property": "relaxed structure and formation energy", "method": {"name": "r²SCAN", "program": "dft", "known_error": "On alloys and other crystals with few anions or none in our tests, it missed measured formation enthalpies by 0.05 eV per atom and volumes by 1.5% on average. Its competing phases and elements may have used any of our builds. Put on one zero, their energies agreed within 0.13 meV per atom in nine of ten, but about one magnetic run in fifty ended in another state."}, "notes": ["A learned potential took the relaxation's first steps, and DFT finished it. No distortion of lower symmetry was looked for, except any that an order of spins or orbitals brings, so the crystal may be unstable against one.", "The values with spin–orbit coupling rest on a further run, with no atom moved and the spins started along c. All the others leave it out.", "The hull is built from a list of measured and predicted phases of these elements, in the same method. Most of those were relaxed by a learned potential and then loosely by DFT, which in a few left the potential's cell as it was.", "In our tests the cohesive energies of 22 transition metals missed by 0.4 eV per atom on average, and a compound carries its elements' errors in proportion.", "The states at the Fermi level are averaged over about 0.1 eV.", "The formation energy is relative to bcc Ba, fcc Rh, fcc Ir and hcp Zn.", "Our list of phases has no other structure of this formula, so none was compared.", "The magnetic orders were compared without spin–orbit coupling, which is strong on Rh, and can change which is lowest."], "caution": "Some of these results are doubtful; see the notes after them.", "structure": {"cell": {"a": 4.403, "c": 16.685}, "sites": [["Ba", "3a", 0, 0, 0], ["Rh", "3a", 0, 0, 0.1843], ["Ir", "3a", 0, 0, 0.5086], ["Zn", "3a", 0, 0, 0.8153]], "relaxed_in": "r²SCAN", "before_relaxation": {"source": "a calculated one from the Alexandria database", "space_group": "R3m", "cell": {"a": 4.447, "c": 16.788}, "sites": [["Ba", "3a", 0, 0, 0], ["Rh", "3a", 0, 0, 0.1866], ["Ir", "3a", 0, 0, 0.5099], ["Zn", "3a", 0, 0, 0.8144]]}}, "values": {"formation_energy_eV_per_atom": -0.313, "energy_above_hull_meV_per_atom": 86, "cohesive_energy_eV_per_atom": 4.33, "band_gap_eV": 0.0, "states_at_fermi_level_per_eV_per_atom": 0.75, "unenhanced_sommerfeld_coefficient_mJ_per_K2_per_mol_of_atoms": 1.78, "density_g_per_cm3": 8.85, "volume_Å3_per_atom": 23.35, "magnetic_order": "ferromagnetic", "kind_of_order_is_decided_in_this_method": false, "net_moment_μB_per_formula_unit": 0.53, "formation_energy_with_spin_orbit_eV_per_atom": -0.311, "band_gap_with_spin_orbit_eV": 0.0, "states_at_fermi_level_with_spin_orbit_per_eV_per_atom": 0.77, "dimensions_of_bonding": 3, "is_polar": true, "nearest_neighbours_Å": {"Rh–Ir": 2.55, "Ir–Zn": 2.58, "Ba–Rh": 3.07}, "neighbours": {"Ba": "4 Rh (1 at 3.07 and 3 at 3.56 Å), 4 Zn (1 at 3.08 and 3 at 3.55 Å) and 6 Ir (3 at 3.66 and 3 at 3.87 Å)", "Rh": "3 Ir at 2.55 Å, 3 Zn at 2.61 Å and 4 Ba (1 at 3.07 and 3 at 3.56 Å)", "Ir": "3 Rh at 2.55 Å, 3 Zn at 2.58 Å and 6 Ba (3 at 3.66 and 3 at 3.87 Å)", "Zn": "3 Ir at 2.58 Å, 3 Rh at 2.61 Å and 4 Ba (1 at 3.08 and 3 at 3.55 Å)"}, "lowest_mixture_of_other_formulas": [{"formula": "Ba3Rh4Zn4", "space_group": "I-43m", "share_of_atoms": 0.458, "formation_energy_eV_per_atom": -0.416, "structure_is_from": "OQMD"}, {"formula": "BaIr2", "space_group": "P4_332", "share_of_atoms": 0.375, "formation_energy_eV_per_atom": -0.362, "structure_is_by_analogy": true}, {"formula": "RhZn", "space_group": "Pm-3m", "share_of_atoms": 0.167, "formation_energy_eV_per_atom": -0.436, "structure_is_from": "the Materials Project"}], "energy_above_that_mixture_meV_per_atom": 86}, "notes_on_the_results": {"notes": ["The magnetic order is undecided, since the lowest states are too close to rank with confidence. DFT often gives a metal weak moments that the real one lacks, so this one's may not be real."]}, "run_times": {"relaxation_and_ground_state": ["The learned potential PET-MAD, first guess at the structure, which DFT may not use (4 atoms): 14 s on 4 vCPUs (Intel Xeon).", "r²SCAN single point, 9 runs: from 11 s (4 atoms, 320 k-points, spin-polarised, light settings) to 47 s (8 atoms, 160 k-points, spin-polarised, light settings) on 4 vCPUs, summing to 3.6 min.", "r²SCAN single point, 3 runs (8 atoms, spin-polarised): from 11 s to 27 s (both of those: 256 k-points, light settings) on 16 vCPUs, summing to 60 s.", "r²SCAN relaxation, 3 runs (4 atoms, spin-polarised, 6 steps): from 12 s (500 k-points) to 70 s (2,704 k-points) on 16 vCPUs, summing to 2.0 min.", "r²SCAN single point with band energies (4 atoms, 2,704 k-points, bands at 264 k-points, spin-polarised): 37 s on 16 vCPUs (Intel Xeon).", "r²SCAN single point with density of states (4 atoms, 1,568 k-points, spin-polarised): 21 s on 16 vCPUs (AMD EPYC).", "r²SCAN+SOC single point with density of states (4 atoms, 1,568 k-points): 42 s on 16 vCPUs (AMD EPYC).", "Together these used 90 vCPU-minutes."]}}